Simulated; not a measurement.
{"formula": "Li2MgTiO4", "space_group": "I-4m2", "property": "refractive index and optical absorption", "method": {"name": "r²SCAN by independent particles, moved to HSE06's gap, without excitons, local fields, phonons or spin–orbit coupling", "program": "dft", "known_error": "In our tests on 54 crystals with direct gaps over 1.2 eV, it missed the refractive index measured below the gap by 3% on average, while Abbe numbers were about a quarter too high, and absorption near the edge was often only half the measured."}, "notes": ["The onsets share the error of HSE06's gap. In our tests on 25 oxides of early transition metals to which it gave 2 to 4 eV, HSE06 missed the measured gap, mostly an edge of absorption, by 0.4 eV on average, and was usually too wide.", "The remaining notes are on the crystal's structure and ground state.", "The gap in r²SCAN is typically 20 to 30% too narrow, by our tests."], "structure": {"cell": {"a": 4.033, "c": 8.719}, "sites": [["Li", "2a", 0, 0, 0], ["Li", "2c", 0, 0.5, 0.25], ["Mg", "2b", 0, 0, 0.5], ["Ti", "2d", 0, 0.5, 0.75], ["O", "4e", 0, 0, 0.2585], ["O", "4f", 0, 0.5, 0.5306]], "relaxed_in": "r²SCAN", "starting_structure": "a calculated one, made by putting other elements into a structure from the Materials Project or the Crystallography Open Database and relaxing it with the learned potential PET-OMat"}, "values": {"refractive_index_at_long_wavelengths": 2.02, "electronic_permittivity": 4.09, "refractive_index_at_589_nm": 2.08, "refractive_index_at_589_nm_by_polarisation": {"across c": 2.04, "along c": 2.16}, "birefringence_at_long_wavelengths": 0.107, "birefringence_at_589_nm": 0.112, "abbe_number": 24, "onset_of_direct_absorption_at_1_per_μm_eV": 4.32, "onset_above_band_gap_eV": 0.84, "onset_of_direct_absorption_at_10_per_μm_eV": 4.85, "direct_absorption_at_589_nm_per_μm": 0, "efficiency_of_an_ideal_solar_cell_0.5_μm_thick_by_direct_absorption_percent": 0.1}, "ground_state": {"method": "r²SCAN", "program": "dft", "energy_above_hull_meV_per_atom": 28, "magnetic_order": "none"}, "notes_on_the_results": {"notes": ["Every transition is moved up by 1.17 eV, which makes the least direct gap 3.53 eV, as in HSE06. The band gap in HSE06 is 3.48 eV, and without phonons nothing is absorbed between the two.", "The transition across r²SCAN's least direct gap, at Γ, is forbidden or nearly so: its Kane energy 2|p|²/m is under 0.01 eV. The first transition at that point whose mean Kane energy is 1 eV or more lies 1.29 eV higher.", "Direct absorption that is under 1 per μm, but can still matter in a thick piece, begins at the least direct gap of 3.53 eV.", "Some polarisation reaches 1 per μm at 4.13 eV, and at 4.89 eV all of them do, a spread of 0.76 eV. By axis, it is first reached at 4.13 eV across c and 4.89 eV along c.", "Up to 11 eV, the mean ε₂, smoothed by 0.1 eV, has peaks of 6.4 at 5.5 eV, 5.9 at 6.2 eV, 4.0 at 7.3 eV and 4.5 at 9.2 eV."]}, "run_times": {"this_property": ["HSE06 single point with band energies (8 atoms, 147 k-points, bands at 4 k-points): 14 s on 16 vCPUs (Intel Xeon).", "r²SCAN single point with independent-particle optics (8 atoms, 245 k-points, 50 bands, k·p interpolation between the k-points): 32 s on 4 vCPUs (Intel Xeon).", "r²SCAN single point with independent-particle optics (8 atoms, 245 k-points, 1 k-point for the optics, 16 empty bands): 13 s on 4 vCPUs (Intel Xeon).", "Together these used 6.7 vCPU-minutes."]}}